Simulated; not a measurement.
{"formula": "Sc8CuC4", "space_group": "I4/m", "property": "optical response and colour of a metal", "method": {"name": "r²SCAN", "program": "dft", "known_error": "In our tests on 21 metals, its reflectance near 633 nm missed the measured one by 4 percentage points in the median, but by 19 to 28 in copper, TiN and AuAl₂, and in an earlier test by 38 in VN."}, "notes": ["The spectrum is that of independent particles, without local fields or spin–orbit coupling. The free electrons' damping isn't calculated, but taken as 0.1 eV. The transitions between bands are smeared by 0.1 eV, and their lifetimes, which would smooth peaks and dips, are left out.", "A reflectance is a flat surface's at normal incidence, and the colour is that of its mirror reflection in daylight. They and ε are means over polarisations. The film is free-standing and has that mean ε, and the sunlight is AM1.5G. The sphere is far smaller than the wavelength, and a value for a range is a mean over photon energy.", "The lowest plasmon is taken as the first energy at which ε₁ rises through zero with an ε₂ under 2, or under 5 if that zero is sharp. The strongest peak of energy loss can lie far higher. Over 8 eV ε₁ often grazes zero, so the plasmon can be many eV wide, and another zero could have counted. Its energy hasn't been tested against measurement."], "values": {"unscreened_plasma_energy_of_free_electrons_eV": 1.77, "least_unscreened_plasma_energy_over_polarisations_eV": 0.93, "polarisation_of_plasmon_and_onset": "along c", "lowest_plasmon_eV": 12.32, "interband_onset_eV": null, "reflectance_percent": {"450 nm": 35, "550 nm": 35, "633 nm": 38, "650 nm": 38}, "permittivity_at_633_nm": {"ε1": 3.9, "ε2": 10}, "interband_ε2": {"0.5 eV": 54, "0.75 eV": 36, "1 eV": 21, "1.25 eV": 12, "1.5 eV": 11, "2 eV": 10, "3 eV": 9.7, "5 eV": 7.1}, "colour_CIELAB": {"L*": 66, "a*": 3, "b*": 2, "C*": 3}, "sunlight_absorbed_by_an_opaque_piece_percent": 56, "daylight_through_a_10_nm_film_percent": 43, "width_of_hyperbolic_range_eV": 0.0, "absorption_of_a_small_sphere_in_water_um2_per_um3": {"400 to 700 nm": 17, "700 to 1350 nm": 10}, "mean_interband_ε2_from_800_to_2500_nm": 25}, "structure": {"cell": {"a": 11.379, "c": 3.377}, "sites": [["Sc", "8h", 0.0448, 0.3405, 0], ["Sc", "8h", 0.3161, 0.3543, 0], ["Cu", "2a", 0, 0, 0], ["C", "8h", 0.1532, 0.6758, 0]], "relaxed_in": "r²SCAN", "starting_structure": "a calculated one from the Alexandria database"}, "ground_state": {"method": "r²SCAN", "program": "dft", "energy_above_hull_meV_per_atom": 106, "magnetic_order": "none"}, "notes_on_the_results": {"notes": ["The free electrons' plasma energy is 1.77 eV (0.9 across c and 2.8 along c). The plasmon is given for light polarised along c, where the crystal conducts best. That polarisation's ε₁ first rises through zero at 1.26 eV, but with an ε₂ of 8.2 that is too damped to count as a plasmon. The lowest zero that is sharp, or has little loss, is the plasmon at 12.32 eV.", "Up to 8 eV, the mean ε₂ of the transitions between bands has a local peak of 9.4 at 4.0 eV. For light polarised along c, the ε₂ of the transitions between bands is already over 1 at 0.3 eV, the lowest energy that is looked at, so no onset is given. A clear window, in which it stays under 1 just above the plasmon, is looked for only where the plasmon lies under 5 eV.", "At 633 nm, depending on the polarisation, it reflects 39% across c and 36% along c, a contrast of 3 points.", "Between 0.5 and 5 eV, a small sphere of it in water absorbs with its most prominent peak at 3.44 eV, where its cross-section for each volume is 33 μm² per μm³ and ε is 0.76 + 7.0i for the polarisation that absorbs most. By 5 eV that cross-section has risen further, to 52. The sphere's plasmon needs ε₁ near −3.5 and a small ε₂.", "From 5.64 eV to 6.30 eV, ε₁ is negative for one polarisation and positive for another, and that is the widest of several such stretches. But to count as hyperbolic it has to be larger in size than ε₂ in both, and no such range is 0.05 eV wide. Within that stretch it comes nearest at 5.93 eV, where ε is −0.91 + 7.0i across c and 0.87 + 6.8i along c."]}, "run_times": {"this_property": ["r²SCAN single point with independent-particle optics (13 atoms, 324 k-points, 162-point k-mesh for the optics, 168 bands, k·p interpolation between the k-points): 92 s on 4 vCPUs (AMD EPYC)."]}}